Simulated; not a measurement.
{"formula": "Ca3Ga3TaSi2O14", "space_group": "P321", "property": "relaxed structure and ground state", "method": {"name": "r²SCAN0", "program": "dft", "in_general": "The crystal is relaxed with density functional theory in a plane-wave PAW code, using r²SCAN0, a hybrid of r²SCAN with a quarter of exact exchange, with spin. DFT starts from a learned potential's guess (PET-MAD or PET-OMat) where that lies near the starting structure, and from the starting structure too where the guess goes far. A few collinear magnetic orders are tried wherever a moment survives, and the relaxation keeps the starting symmetry unless such an order lowers it. All this is at 0 K, for perfectly ordered crystals, without zero-point energy, spin–orbit coupling, a Hubbard U or long-range dispersion forces. Here r²SCAN relaxes each crystal first and searches its magnetic orders. r²SCAN0 then relaxes it again on a coarser k-mesh, and its energy is corrected to the usual mesh by the change that r²SCAN shows between the two. In HSE06, where we tested it, that leaves an error of about 2 meV per atom in an insulator, and up to 20 in a metal. Where both functionals give a crystal no moments and a gap of over 0.15 eV, and r²SCAN shows that the coarser mesh displaces its structure, that is corrected in the same way."}, "values": {"volume_Å3_per_atom": 12.15, "density_g_per_cm3": 4.7, "formation_energy_eV_per_atom": -2.961, "band_gap_eV": 7.17, "least_direct_gap_eV": 7.28, "magnetic_order": "none"}, "structure": {"cell": {"a": 8.069, "c": 4.956}, "sites": [["Ca", "3e", 0.4235, 0, 0], ["Ga", "3f", 0.7447, 0, 0.5], ["Ta", "1a", 0, 0, 0], ["Si", "2d", "1/3", "2/3", 0.5512], ["O", "2d", "1/3", "2/3", 0.231], ["O", "6g", 0.085, 0.2245, 0.2364], ["O", "6g", 0.1556, 0.6792, 0.6885]], "relaxed_in": "r²SCAN0", "starting_structure": "a measured one from the Crystallography Open Database", "before_relaxation": {"space_group": "P321", "cell": {"a": 8.108, "c": 4.985}, "sites": [["Ca", "3e", 0.4241, 0, 0], ["Ga", "3f", 0.7457, 0, 0.5], ["Ta", "1a", 0, 0, 0], ["Si", "2d", "1/3", "2/3", 0.5502], ["O", "2d", "1/3", "2/3", 0.2305], ["O", "6g", 0.0849, 0.225, 0.2367], ["O", "6g", 0.1572, 0.6806, 0.6871]]}}, "measured": ["Measured at an unlisted temperature: a = 8.108 Å and c = 4.985 Å (Zeitschrift für Kristallographie - New Crystal Structures 218, 389, 2003; COD 8100499). The relaxed volume is 1.5% smaller. In the measured cell, the relaxed fractional coordinates put every atom within 0.02 Å of its measured place."], "notes_on_the_results": {"notes": ["Relaxed Ca₃Ga₃TaSi₂O₁₄: space group P321, 23 atoms in the primitive cell, 12.15 Å³ per atom, 4.70 g/cm³", "Neighbours: Ca has 8 O (4 at 2.35 to 2.37 and 4 at 2.67 to 2.86 Å). Ga has 4 O (2 at 1.82 and 2 at 1.84 Å) [GaO₄ tetrahedron, angles 102 to 127°]. Ta has 6 O at 1.97 Å [TaO₆ octahedron, angles 84 to 101°]. Si has 4 O (1 at 1.59 and 3 at 1.64 Å) [SiO₄ tetrahedron, angles 104 to 115°]. O1 has 1 Si at 1.59 Å and 3 Ca at 2.67 Å. O2 has 1 Ga at 1.82 Å, 1 Ta at 1.97 Å (Ga–O–Ta 116°) and 1 Ca at 2.35 Å. O3 has 1 Si at 1.64 Å, 1 Ga at 1.84 Å (Si–O–Ga 123°) and 2 Ca at 2.37 and 2.86 Å. The shortest Ga–Si distance is 3.06 Å, Ga–Ta 3.22 Å, Ca–Si 3.28 Å, Ca–Ta 3.42 Å, Ga–Ga 3.57 Å and Ca–Ga 3.59 Å.", "Formation energy: −2.961 eV per atom, from fcc Ca (space group Fm-3m), α-Ga (space group Cmce), bcc Ta (space group Im-3m), Si (space group Fd-3m) and O₂ molecules.", "Magnetism: no moments.", "r²SCAN had relaxed the crystal to 12.31 Å³ per atom.", "Band gap (r²SCAN0): 7.17 eV, indirect, from a point near k = (0, 0, 0.33) to Γ. The least direct gap is 7.28 eV, at a point near k = (0.06, 0, 0). On this structure r²SCAN's gap is 4.88 eV, and its least direct gap is 4.97 eV. Here k is in the reciprocal axes of the conventional cell."]}, "run_times": {"this_calculation": ["The learned potential PET-MAD, first guess at the structure, which DFT may not use (23 atoms): 10 s on 4 vCPUs (AMD EPYC).", "r²SCAN single point, 4 runs (23 atoms): from 8 s (16 k-points) to 28 s (36 k-points, spin-polarised) on 4 vCPUs, summing to 87 s.", "r²SCAN relaxation (23 atoms, 36 k-points, 5 steps): 23 s on 4 vCPUs (Intel Xeon 6975P-C).", "r²SCAN0 relaxation (23 atoms, 16 k-points, 6 steps): 45 s on 16 vCPUs (AMD EPYC).", "r²SCAN single point with band energies (23 atoms, 36 k-points, bands at 55 k-points): 19 s on 16 vCPUs (AMD EPYC).", "r²SCAN single point with band energies, 2 runs (23 atoms, 36 k-points): 18 s (bands at 9 k-points) and 22 s (bands at 19 k-points) on 4 vCPUs (AMD EPYC).", "r²SCAN0 single point with band energies (23 atoms, 36 k-points, bands at 6 k-points): 39 s on 16 vCPUs (AMD EPYC).", "Together these used 38 vCPU-minutes."]}}